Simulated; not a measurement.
{"formula": "LaInS3", "space_group": "P2_1/m", "property": "effective masses", "method": {"name": "r²SCAN+rVV10 without spin–orbit coupling or phonons, as the bare bands' conductivity masses, averaged over each edge's carriers at 300 K", "program": "The DFT code and BoltzTraP2 26.3.1", "known_error": "In our tests against HSE06 with spin–orbit coupling, r²SCAN's mean masses were 8% off for the electrons of 12 semiconductors and 13% off for the holes of nine, which were mostly too light."}, "notes": ["A carrier's mass is the harmonic mean over directions.", "The distance to the next band is the least at one k-point, among the states within 0.1 eV of the edge.", "Coordinates of k are in the reciprocal axes of the conventional cell.", "The remaining notes are on the crystal's structure and ground state.", "The gap in r²SCAN+rVV10 is typically 20 to 30% too narrow, by our tests."], "values": {"electron_mass_mₑ": 1.0, "electron_masses_by_direction_mₑ": {"at 18° from [101]": 0.55, "along b": 1.1, "at 17° from [10−1]": 6.6}, "electron_density_of_states_mass_mₑ": 1.8, "effective_density_of_conduction_states_at_300_K_per_cm3": 6.2e+19, "conduction_bottom_at": "zone-boundary point k = (0, 0, 0.5)", "distance_to_the_next_conduction_band_eV": 0.4, "hole_mass_mₑ": 1.0, "hole_masses_by_direction_mₑ": {"along b": 0.5, "at 3° from the normal to the ab plane": 1.9, "at 3° from a": 2.7}, "hole_density_of_states_mass_mₑ": 4.0, "effective_density_of_valence_states_at_300_K_per_cm3": 2e+20, "valence_top_at": "near k = (0.27, 0.42, −0.13)", "distance_to_the_next_valence_band_eV": 0.0}, "structure": {"cell": {"a": 7.173, "b": 5.104, "c": 7.367, "beta": 103.12}, "sites": [["La", "2e", 0.0613, 0.25, 0.2554], ["In", "2e", 0.4756, 0.25, 0.6904], ["S", "2e", 0.1284, 0.25, 0.6631], ["S", "2e", 0.4866, 0.25, 0.3443], ["S", "2e", 0.7936, 0.25, 0.9079]], "relaxed_in": "r²SCAN+rVV10", "starting_structure": "a calculated one from the Alexandria database"}, "ground_state": {"method": "r²SCAN+rVV10", "program": "dft", "energy_above_hull_meV_per_atom": 105, "magnetic_order": "none"}, "notes_on_the_results": {"notes": ["The remaining notes are on the crystal's structure and ground state.", "Another structure of this formula, one from OQMD in space group Pnma, lies 104 meV per atom below the crystal."]}, "run_times": {"this_property": ["r²SCAN+rVV10 single point with band energies, 6 runs (10 atoms, 36 k-points): from 5 s (bands at 90 k-points) to 13 s (bands at 320 k-points) on 16 vCPUs, summing to 59 s.", "r²SCAN+rVV10 single point with band energies (10 atoms, 36 k-points, bands at 1 k-point): 7 s on 4 vCPUs (Intel Xeon).", "BoltzTraP2, band interpolation and Boltzmann transport (10 atoms, 6 bands, 655 irreducible k-points): 28 s on 4 vCPUs (Intel Xeon).", "Together these used 18 vCPU-minutes."]}}